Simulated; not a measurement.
{"formula": "Sr4Ca3Ir2", "space_group": "C2/m", "property": "electric field gradients and quadrupole couplings", "method": {"name": "r²SCAN", "program": "our DFT code", "known_error": "In our tests on 74 crystals, 83 quadrupole couplings of various elements lay typically 10% from the measured ones, and within 25% four times in five, though small ones can be far off."}, "notes": ["The gradients are for atoms at rest. Vzz is the tensor's principal value of largest size. A coupling is the size of eQVzz/h, for the isotope's tabulated quadrupole moment Q (Stone, IAEA, INDC(NDS)-0833, 2021). A site's number counts its element's sites in the structure's order. The gradients are calculated with harder PAW data than usual, which can change the gradients at elements other than Ir by about a tenth.", "Spin–orbit coupling is left out, which can move the gradients at and beside Ir. In our tests it moved some heavy elements' by next to nothing, and Bi's in Bi₂Se₃ by over half.", "The gradient at Ir is less sure than the known error says. In our repeats of gradients over 0.3 × 10²¹ V/m² that passed our other checks, our DFT code's and VASP's sizes differed by over a quarter at 17 of 48 sites of Ni and 12 of 44 of Ir, against 4% of all others."], "caution": "Some of these results are doubtful; see the notes after them.", "values": {"sites": {"Sr1": {"Vzz_1e21_V_per_m2": 4.25, "asymmetry": 0.26, "isotope": "87Sr", "quadrupole_coupling_size_MHz": 31.4, "highest_NQR_line_MHz": 5.2}, "Sr2": {"Vzz_1e21_V_per_m2": -2.54, "asymmetry": 0.74, "isotope": "87Sr", "quadrupole_coupling_size_MHz": 18.8, "highest_NQR_line_MHz": 2.98}, "Ca1": {"Vzz_1e21_V_per_m2": 4.0, "asymmetry": 0.09, "isotope": "43Ca", "quadrupole_coupling_size_MHz": 3.95, "highest_NQR_line_MHz": 0.845}, "Ca2": {"Vzz_1e21_V_per_m2": 2.53, "asymmetry": 0.59, "isotope": "43Ca", "quadrupole_coupling_size_MHz": 2.5, "highest_NQR_line_MHz": 0.516}}}, "structure": {"cell": {"a": 17.763, "b": 4.332, "c": 9.253, "beta": 115.14}, "sites": [["Sr", "4i", 0.2277, 0, 0.1392], ["Sr", "4i", 0.3911, 0, 0.6624], ["Ca", "2a", 0, 0, 0], ["Ca", "4i", 0.0819, 0, 0.7219], ["Ir", "4i", 0.398, 0, 0.0564]], "relaxed_in": "r²SCAN", "starting_structure": "a calculated one from the Alexandria database"}, "ground_state": {"method": "r²SCAN", "program": "our DFT code", "energy_above_hull_meV_per_atom": 82, "magnetic_order": "none"}, "notes_on_the_results": {"notes": ["By Löwdin's projections, Ir's d orbitals hold 8.38 electrons, and dxy + dx²−y² − (dxz + dyz)/2 − dz² is −0.02, with z along the axis of Vzz. These counts move charge from anions to cations, so they compare only between sites with like neighbours, and to about 0.03 electron. A positive imbalance makes Vzz more positive, but uneven p orbitals, which aren't counted, often outweigh it.", "At Sr1, Sr2, Ca1 and Ca2, a coarser mesh of k-points may change the gradient by up to a quarter, or by 0.04 × 10²¹ V/m² where it is small."]}, "run_times": {"this_property": ["Our DFT code, r²SCAN single point with electric field gradients, 2 runs (9 atoms, 800 eV cutoff): 59 s (648 k-points) and 1.9 min (1,323 k-points) on 16 vCPUs (AMD EPYC).", "Our DFT code, r²SCAN single point (9 atoms, 405 k-points): 16 s on 16 vCPUs (AMD EPYC).", "Together these used 50 vCPU-minutes."]}}